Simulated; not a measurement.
{"formula": "Sr2ThHfP4", "space_group": "P2/m", "property": "Bader charges", "method": {"name": "r²SCAN+rVV10, with Bader's analysis of the density", "program": "our DFT code", "known_error": "In our tests on over 100 crystals, our DFT code's and VASP's mean charges of an element differed by 0.01 e in the median, and by about 0.3 e at most, in perchlorates, where our DFT code's match a calculation with all the electrons."}, "notes": ["A Bader charge is not an oxidation state: in a salt it's usually smaller, and in an alloy it also counts how the atoms share the space.", "Our own script averages the atoms' charges, and gives any maximum of the density on a bond between two like atoms of a non-metal or metalloid to those atoms.", "Electrons between the atoms, as in an electride, count as an atom's unless the density has a maximum there.", "The values leave out spin–orbit coupling."], "caution": "The crystal's structure or ground state is in some doubt; see the notes after the results.", "values": {"mean_charges_e": {"Sr": 1.42, "Th": 2.07, "Hf": 1.99, "P": -1.72}, "mean_basin_volumes_Å3": {"Sr": 19.0, "Th": 21.6, "Hf": 14.4, "P": 31.6}}, "structure": {"cell": {"a": 7.063, "b": 4.088, "c": 7.32, "beta": 108.67}, "sites": [["Sr", "1a", 0, 0, 0], ["Sr", "1e", 0.5, 0.5, 0], ["Th", "1f", 0, 0.5, 0.5], ["Hf", "1g", 0.5, 0, 0.5], ["P", "2m", 0.2579, 0, 0.72], ["P", "2n", 0.278, 0.5, 0.2875]], "relaxed_in": "r²SCAN+rVV10", "starting_structure": "a calculated one from the Alexandria database"}, "ground_state": {"method": "r²SCAN+rVV10", "program": "our DFT code", "energy_above_hull_meV_per_atom": 43, "magnetic_order": "none"}, "notes_on_the_results": {"notes": ["The remaining notes are on the crystal's structure and ground state.", "The ground state's bands, in r²SCAN+rVV10, touch or overlap only slightly, and that functional can close a real gap."]}, "run_times": {"this_property": ["Our DFT code, r²SCAN+rVV10 single point with Bader charges (8 atoms, 420 k-points): 17 s on 16 vCPUs (Intel Xeon)."]}}